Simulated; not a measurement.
{"formula": "C12H13ClN2O4", "space_group": "P2_1", "property": "orbital make-up of the electronic states", "method": {"name": "r²SCAN+rVV10, with Löwdin's projections of the states", "program": "our DFT code", "known_error": "In our tests on 61 crystals, our DFT code and VASP agreed within 0.05 eV on a centre and 1 point on a share nine times in ten, but another choice of orbitals often changes a share by 10 to 60% of itself, and typically moves a centre by 0.1 eV, or by 0.3 for an early metal's d and 0.7 for a metal's p."}, "notes": ["Our DFT code projects the states on free atoms' orbitals, made orthogonal by Löwdin's method, and our own script averages over energy, so counts and shares are approximate.", "A shell's centre is the mean energy of the middle 80% of its filled states, over all its element's atoms, and its marks are the means around their 10% and 90% points. Its count includes its share of the bonds, so a formally empty shell has one too.", "Energies are from the valence-band top, and states are counted down to −12 eV. A shell may have gaps between its marks, so its centre is a mean and needn't be a level. Weight in a distant band can pull a mark far out, and the centre too.", "The shares of the highest filled and the lowest empty state are means over any states that are degenerate with them. Those within 0.3 eV can differ, since a flatter band nearby can outweigh that state.", "The rest of the states lies in shells that aren't named, such as most elements' outer s, or in no orbital, as between the atoms.", "The remaining notes are on the crystal's structure and ground state.", "In a crystal of molecules, the gap in r²SCAN+rVV10 was typically 35 to 45% narrower than by G₀W₀ in our tests."], "caution": "Some of these results are doubtful; see the notes after them.", "structure": {"cell": {"a": 4.446, "b": 16.915, "c": 8.279, "beta": 95.97}, "sites": [["C", "2a", 0.0207, 0, 0.0017], ["C", "2a", 0.0219, 0.3958, 0.1859], ["C", "2a", 0.0202, 0.1812, 0.6622], ["C", "2a", 0.0474, 0.1163, 0.5577], ["C", "2a", 0.1358, 0.6129, 0.5896], ["C", "2a", 0.1856, 0.7413, 0.3838], ["C", "2a", 0.2052, 0.8551, 0.901], ["C", "2a", 0.2489, 0.9627, 0.095], ["C", "2a", 0.2727, 0.0529, 0.6013], ["C", "2a", 0.3402, 0.6727, 0.6318], ["C", "2a", 0.3513, 0.8878, 0.0461], ["C", "2a", 0.367, 0.7373, 0.5298], ["H", "2a", 0.0653, 0.5575, 0.968], ["H", "2a", 0.053, 0.4402, 0.5421], ["H", "2a", 0.1134, 0.563, 0.6693], ["H", "2a", 0.136, 0.3744, 0.2994], ["H", "2a", 0.2036, 0.7911, 0.3034], ["H", "2a", 0.2721, 0.7978, 0.8593], ["H", "2a", 0.288, 0.498, 0.2017], ["H", "2a", 0.3293, 0.1392, 0.8068], ["H", "2a", 0.3486, 0.9901, 0.2061], ["H", "2a", 0.3373, 0.3726, 0.7559], ["H", "2a", 0.4018, 0.4427, 0.526], ["H", "2a", 0.3666, 0.2943, 0.894], ["H", "2a", 0.53, 0.7837, 0.5623], ["O", "2a", 0.1892, 0.1863, 0.8063], ["O", "2a", 0.239, 0.409, 0.56], ["O", "2a", 0.2834, 0.9941, 0.509], ["O", "2a", 0.4457, 0.062, 0.7328], ["N", "2a", 0.1116, 0.4671, 0.1361], ["N", "2a", 0.4231, 0.3504, 0.867], ["Cl", "2a", 0.4326, 0.1678, 0.1829]], "relaxed_in": "r²SCAN+rVV10", "starting_structure": "a measured one from the Crystallography Open Database"}, "values": {"filled_shells": {"C 2p": {"electrons_per_atom": 2.7, "centre_eV": -5.47, "lower_mark_eV": -10.1, "upper_mark_eV": -1.4}, "H 1s": {"electrons_per_atom": 0.6, "centre_eV": -6.98, "lower_mark_eV": -10.6, "upper_mark_eV": -4.1}, "O 2p": {"electrons_per_atom": 4.8, "centre_eV": -4.04, "lower_mark_eV": -8.3, "upper_mark_eV": -1.4}, "N 2p": {"electrons_per_atom": 3.8, "centre_eV": -6.21, "lower_mark_eV": -10.7, "upper_mark_eV": -1.0}, "Cl 3p": {"electrons_per_atom": 5.1, "centre_eV": -3.57, "lower_mark_eV": -6.8, "upper_mark_eV": -2.1}}, "shares_within_0.3_eV_of_the_valence_band_top_percent": {"C 2p": 64, "O 2p": 22, "Cl 3p": 12, "N 2p": 1, "the rest": 1}, "shares_within_0.3_eV_of_the_conduction_band_bottom_percent": {"C 2p": 78, "O 2p": 10, "N 2p": 6, "H 1s": 1, "the rest": 6}, "shares_of_the_highest_filled_state_percent": {"C 2p": 64, "O 2p": 22, "Cl 3p": 12, "the rest": 1}, "shares_of_the_lowest_empty_state_percent": {"C 2p": 77, "O 2p": 13, "N 2p": 4, "H 1s": 1, "the rest": 6}}, "ground_state": {"method": "r²SCAN+rVV10", "program": "our DFT code", "energy_above_hull_meV_per_atom": 198, "magnetic_order": "none"}, "notes_on_the_results": {"notes": ["What a shell has below the lowest energy that is counted, as in the 2s bands of N, O and F, is left out, so its count can be short. That limit may run through a band here, so the marks and centres of C 2p, H 1s and N 2p may depend on it."]}, "run_times": {"this_property": ["Our DFT code, r²SCAN+rVV10 single point with density of states (64 atoms, 54 k-points, 364-point k-mesh for the density of states): 2.8 min on 16 vCPUs (AMD EPYC)."]}}